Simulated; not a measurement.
{"formula": "Ta2Sb2S7", "space_group": "Imm2", "property": "lattice thermal conductivity", "of": {"temperature_K": 600}, "method": {"name": "the phonons' Boltzmann equation with three-phonon, four-phonon and isotope scattering, and wave-like tunnelling between branches, on forces from r²SCAN+rVV10", "program": "The DFT code, phono3py 4.13 and FourPhonon 1.3, with our own scripts for the force constants", "known_error": "In our test of r²SCAN near 300 K on 7 crystals with such strongly damped phonons, it was typically a factor of 1.4 from the measured value, and mostly too low."}, "notes": ["The crystal is taken as perfectly ordered, and any mixing of its elements on one kind of site, as in a solid solution, would usually lower the conductivity, and greatly if their masses differ widely.", "The conductivity is a mean over directions, for the perfect lattice as it is at 0 K, whether or not that survives to this temperature.", "The force constants were fitted to the forces in 128 randomly displaced supercells, with Born charges found by perturbation theory with r²SCAN.", "The strongest bonds set the cubic forces' share, which says little of a loosely held atom.", "The carriers' medians are weighted by the heat that each mode carries, and that of the free path needn't be the product of the other two. These medians follow whichever modes still carry the heat, so more scattering can raise them.", "The carriers' speed along a direction is only its part that way, and the figures that name no direction are of the mean.", "Branches are counted from the lowest at each wavevector.", "The phonons' mesh has 850 wavevectors, and a listed mode's share of the heat is that of all its equivalent wavevectors together. The modes nearest Γ also stand for the longer waves that the mesh misses, so their shares, and those of the lowest frequencies, depend on the mesh. The four-phonon rates are sampled at random, so the lifetime and share of a mode that is scattered mostly that way can be far off.", "Tunnelling between branches is in the conductivity, and is left out of the shares of the heat and of the medians.", "An element's sites are numbered in the order in which the structure lists them.", "Wavevectors q are in the reciprocal axes of the conventional cell.", "The values leave out spin–orbit coupling."], "caution": "Some of these results are doubtful; see the notes after them.", "values": {"conductivity_W_per_m_K": 1.4, "conductivity_by_axis_W_per_m_K": {"a": 2.9, "b": 1.0, "c": 0.45}, "isotopically_pure_conductivity_W_per_m_K": 1.4, "conductivity_in_100_nm_grains_W_per_m_K": 1.1, "conductivity_by_axis_within_one_100_nm_grain_W_per_m_K": {"a": 2.2, "b": 0.78, "c": 0.29}, "frequency_below_which_heat_is_carried_in_100_nm_grains_cm-1": {"50%": 44, "90%": 113}, "percent_of_heat_by_the_lowest_three_branches_in_100_nm_grains": 63, "lattice_thermal_diffusivity_mm2_per_s": 0.91, "isochoric_heat_capacity_MJ_per_m3_K": 1.58, "heat_carriers": {"median_free_path_nm": 19, "median_speed_km_per_s": 2.0, "median_lifetime_ps": 7.8, "percent_of_heat_capacity_that_carries_half_the_heat": 0.86}, "heat_carriers_along_the_best_direction": {"median_speed_km_per_s": 2.0, "median_lifetime_ps": 7.2, "percent_of_heat_capacity_that_carries_half_the_heat": 0.75}, "heat_carriers_along_the_worst_direction": {"median_speed_km_per_s": 1.5, "median_lifetime_ps": 34, "percent_of_heat_capacity_that_carries_half_the_heat": 0.04}, "frequency_below_which_heat_is_carried_cm-1": {"50%": 35, "90%": 104}, "percent_of_heat_by_frequency_cm-1": {"0 to 20": 23, "20 to 40": 36, "40 to 60": 13, "60 to 80": 7, "80 to 100": 9, "100 to 120": 6, "120 to 140": 1, "over 140": 5}, "percent_of_heat_by_branch": {"1": 24, "2": 28, "3": 20, "4": 6, "5": 3, "6": 4, "7 to 33": 16}, "modes_that_carry_the_most_heat": [{"branch": 3, "at": "q = (1/17, 0, 0)", "equivalent_wavevectors": 2, "frequency_cm-1": 28, "speed_km_per_s": 4.8, "lifetime_ps": 34, "percent_of_heat": 4.4}, {"branch": 2, "at": "q = (0, 1/5, 0)", "equivalent_wavevectors": 2, "frequency_cm-1": 13, "speed_km_per_s": 2.6, "lifetime_ps": 100, "percent_of_heat": 3.2}, {"branch": 1, "at": "q = (1/17, 0, 0)", "equivalent_wavevectors": 2, "frequency_cm-1": 12, "speed_km_per_s": 2.2, "lifetime_ps": 99, "percent_of_heat": 2.8}, {"branch": 2, "at": "q = (0, 1/5, 1/5)", "equivalent_wavevectors": 4, "frequency_cm-1": 17, "speed_km_per_s": 2.2, "lifetime_ps": 59, "percent_of_heat": 2.5}, {"branch": 2, "at": "q = (1/17, 0, 0)", "equivalent_wavevectors": 2, "frequency_cm-1": 15, "speed_km_per_s": 2.6, "lifetime_ps": 66, "percent_of_heat": 2.4}, {"branch": 3, "at": "q = (1/17, 0, 1/5)", "equivalent_wavevectors": 4, "frequency_cm-1": 31, "speed_km_per_s": 4.3, "lifetime_ps": 13, "percent_of_heat": 2.3}, {"branch": 3, "at": "q = (0, 0, 1/5)", "equivalent_wavevectors": 2, "frequency_cm-1": 12, "speed_km_per_s": 2.1, "lifetime_ps": 83, "percent_of_heat": 1.9}, {"branch": 1, "at": "q = (1/17, 0, 1/5)", "equivalent_wavevectors": 4, "frequency_cm-1": 12, "speed_km_per_s": 2.0, "lifetime_ps": 45, "percent_of_heat": 1.7}], "heat_capacity_weighted_anharmonic_linewidth_percent_of_frequency": 4.2, "cubic_forces_at_classical_thermal_displacements_percent_of_harmonic": 21, "four_phonon_percent_of_heat_carrying_phonons_scattering": 20, "tunnelling_percent_of_conductivity": 11}, "structure": {"cell": {"a": 3.467, "b": 13.276, "c": 12.176}, "sites": [["Ta", "2a", 0, 0, 0], ["Ta", "2b", 0, 0.5, 0.2583], ["Sb", "4d", 0, 0.2009, 0.5314], ["S", "2a", 0, 0, 0.6011], ["S", "4d", 0, 0.1147, 0.8477], ["S", "4d", 0, 0.3072, 0.1767], ["S", "4d", 0, 0.3909, 0.5844]], "relaxed_in": "r²SCAN+rVV10", "starting_structure": "a calculated one from the Alexandria database"}, "ground_state": {"method": "r²SCAN+rVV10", "program": "dft", "energy_above_hull_meV_per_atom": 108, "magnetic_order": "none"}, "notes_on_the_results": {"notes": ["The conductivity would be 29% higher without four-phonon scattering, and 4% lower in the relaxation-time approximation.", "Our own correction for the longest sound waves, which phono3py's mesh samples poorly, gives 12% of the conductivity.", "The grains' walls are taken to scatter every phonon. The conductivity in grains includes 0.15 W/(m K) of tunnelling, which was calculated again with the walls' scattering added to the modes' widths. The values by axis within one grain include tunnelling.", "Tunnelling isn't calculated again for the mean values without four-phonon scattering and with one isotope of each element, but is held at 0.15 W/(m K).", "By the fitted force constants, the lowest optical mode at Γ is 40 cm⁻¹, moving the atoms mostly along b, with 48% of its kinetic energy on Sb, 33% on Ta (33% on Ta2) and 18% on S; and the lowest mode of the waves that double the cell, at the zone-boundary point q = (0, 0, 1), is 18 cm⁻¹, with 60% of its kinetic energy on Sb, 25% on S (13% on S4) and 14% on Ta (13% on Ta1). Under 40 cm⁻¹ the fit can be off by tens of cm⁻¹, and can hide a weak instability. A mode can be low because its atoms are heavy, so these shares needn't show which atom is held most loosely.", "At 600 K its phonons are strongly damped. Heat then also shifts their frequencies, which is left out, and can change the value by a third or more.", "A separate calculation of its harmonic spectrum, by frozen waves, found no imaginary mode at its own wavevectors.", "The remaining notes are on the crystal's structure and ground state.", "In r²SCAN+rVV10, a gap as narrow as this crystal's is often half the real one, or less."]}, "run_times": {"this_property": ["Drawing of randomly displaced supercells: 1 s on 4 vCPUs (AMD EPYC).", "r²SCAN+rVV10 single point, 132 runs: from 10 s (33 atoms, 21 k-points) to 89 s (55 atoms, 18 k-points) on 16 vCPUs, summing to 80 min.", "r²SCAN DFPT permittivity and Born charges with their ground state (11 atoms, 135 k-points, further k-points of its own for the field's response): 71 s on 16 vCPUs (Intel Xeon).", "phono3py and FourPhonon, phonon Boltzmann transport with three-phonon scattering and randomly sampled four-phonon processes, after a fit of force constants to given forces (11 atoms, 850 three-phonon q-points): 4.5 min on 16 vCPUs (AMD EPYC).", "Together these used 23 vCPU-hours."]}}